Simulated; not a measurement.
{"formula": "Ba2MgWO6", "space_group": "Fm-3m", "property": "point defect", "of": {"defect": "N on O's site"}, "method": {"name": "r²SCAN supercell at one k-point, searched from several starting structures in PBEsol, relaxed in VASP, given its energies by single points in our DFT code, corrected for its size, and set against HSE06's band edges", "program": "VASP 6.6.1 for the supercells' structures, with our DFT code for their energies, our DFT code for the band edges and the permittivity, and pydefect 0.10.1 for the correction", "known_error": "Twenty-four acceptors' levels were 0.26 eV from measured ones on average, and mostly too deep; formation energies were 0.5 eV off for Schottky and Frenkel pairs, nearly all in halides, and a like calculation of neutral oxygen vacancies was 0.8 eV off. All those tests but the oxygen vacancies' had VASP's energies for the supercells, and not our DFT code's. The cells weren't relaxed again in our DFT code, which would usually change the energies only slightly. A capture's relaxation and emission peak are more sensitive to that."}, "notes": ["The remaining notes are on the crystal's structure and ground state.", "In a wide-gap oxide of Ti, V, Nb, Ta, Mo or W, the gap in r²SCAN is typically 0 to 15% below the measured edge of absorption, by our tests."], "structure": {"cell": {"a": 8.113}, "sites": [["Ba", "8c", 0.25, 0.25, 0.25], ["Mg", "4a", 0, 0, 0], ["W", "4b", 0.5, 0.5, 0.5], ["O", "24e", 0.262, 0, 0]], "relaxed_in": "r²SCAN", "starting_structure": "a measured one from the Crystallography Open Database"}, "values": {"host_band_gap_eV": 4.32, "stable_charges": [3, 2, 1, 0, -1], "transition_levels": [{"charges": "+3/+2", "above_valence_band_eV": 0.46, "below_conduction_band_eV": 3.85}, {"charges": "+2/+1", "above_valence_band_eV": 1.27, "below_conduction_band_eV": 3.04}, {"charges": "+1/0", "above_valence_band_eV": 1.52, "below_conduction_band_eV": 2.8}, {"charges": "0/-1", "above_valence_band_eV": 1.74, "below_conduction_band_eV": 2.58}], "formation_energy_with_fermi_level_at_valence_band_top_eV": {"+3": -1.07, "+2": -0.61, "+1": 0.67, "0": 2.19, "-1": 3.92}, "formation_energy_with_fermi_level_in_mid_gap_eV": 1.77, "growth_for_these_energies": {"favours_the_defect": "most", "chemical_potentials_from_elements_at_0_K_eV": {"N": -1.03, "O": -4.12}, "in_equilibrium_with": ["N₂ gas at 1000 K and 1 bar", "solid MgO from the Materials Project", "solid MgWN₂ (structure by analogy)", "solid Ba₃WO₃N₂ from our own calculations"]}, "unpaired_electrons": {"+3": 0, "+2": 1, "+1": 2, "0": 1, "-1": 0}, "capture_of_a_carrier": {"charge_before": 0, "captures": "electron", "zero_phonon_line_eV": 2.58, "relaxation_energy_eV": null, "mean_phonon_energy_meV": null, "huang_rhys_factor": null, "classical_barrier_to_nonradiative_capture_eV": null, "emission_peak_if_radiative_eV": null, "emission_width_at_300_K_eV": null}}, "ground_state": {"method": "r²SCAN", "program": "our DFT code", "energy_above_hull_meV_per_atom": 0, "magnetic_order": "none"}, "notes_on_the_results": {"notes": ["Charges from +3 to −1 were calculated, in a supercell of 60 atoms whose images lie 9.9 Å apart. There, at one mean-value k-point, away from Γ, VASP relaxed 17 defect structures with PBEsol, and then, with r²SCAN, the best at each charge that the defect held. A relaxation stops, often at its first step in the second functional, once it is predicted to gain under 4 meV more in the first or 8 meV in the second, and that gain is counted. One that runs out of steps may have up to 50 meV left. The size correction (after Kumagai and Oba) uses a static permittivity of 21.", "Aligned by the mean electrostatic potential, HSE06's valence-band top lies 0.75 eV below r²SCAN's, and its conduction-band bottom 0.36 eV above r²SCAN's, whose gap is 3.21 eV with the supercell's settings. These values leave out spin–orbit coupling, which narrows the ground state's gap by 0.03 eV. Unless it is said below, a deep level stays put while those edges move, so its depth changes by that edge's shift.", "The formation energies and levels are from single points in our DFT code with r²SCAN, at the same k-point, on the structures that VASP relaxed: the perfect cell's and the defect's at charges of +3, +2, +1, 0 and −1. The elements' energies are our DFT code's too, as the chemical potentials are. The structures, the spins, the orbitals that decide which states count and the relaxation that follows a capture are VASP's. So are r²SCAN's own gap and band edges above, and the energy by which the perfect crystal traps a carrier, which therefore compares only roughly with the energies here.", "At a charge of −1, it has 1 W at 1.80 Å and 1 Mg at 2.14 Å, where O had 1 W at 1.93 Å and 1 Mg at 2.13 Å. At a charge of 0, with one unpaired electron and 60% of the atoms' spin on one N, it has 1 W at 1.96 Å and 1 Mg at 2.16 Å, where O had 1 W at 1.93 Å and 1 Mg at 2.13 Å. At a charge of +1, with two unpaired electrons and 68% of the atoms' spin on one N, it has 1 W at 2.14 Å, 1 Mg at 2.17 Å and 4 Ba at 2.93 Å, where O had 1 W at 1.93 Å, 1 Mg at 2.13 Å and 4 Ba at 2.87 Å. At a charge of +2, with one unpaired electron and 57% of the atoms' spin on one N, it has 1 O at 1.37 Å and 1 W at 2.00 Å, where O had 1 W at 1.93 Å and 1 Mg at 2.13 Å (of which 1 Mg is now 3.31 Å away), and lies 1.5 Å off the site. At a charge of +3, it has 1 O at 1.28 Å and 1 W at 2.00 Å, where O had 1 W at 1.93 Å and 1 Mg at 2.13 Å (of which 1 Mg is now 3.61 Å away), and lies 1.7 Å off the site.", "At a charge of 0 the defect can capture an electron from the conduction-band bottom, which frees 2.58 eV. The energy that the atoms then give to phonons is too sensitive to the small forces that were left on the initial structure, so it isn't given, and nor is what follows from it. Any error in HSE06's gap passes into these energies. The electron is taken from its band's edge, though by this method it first traps itself in this crystal, by 0.35 eV, which would lower the zero-phonon line by as much.", "N₂ and O₂ are taken as no richer than at 1000 K and 1 bar, and all else is at 0 K. With the Fermi level less than 0.36 eV above the valence-band top, or less than 0.39 eV below the conduction-band bottom, its energy is below zero, so it would form until it had pushed the Fermi level back.", "The level (+3/+2) lies inside r²SCAN's own valence band, and would leave the gap if it moved with that edge to HSE06's. By this method, the last hole at a charge of +3 is bound hardly more deeply, if at all, than one that traps itself in the perfect crystal, which gains 0.46 eV with its self-interaction avoided. So it may belong or pass to the host, and that charge may not be stable. The charge 0 is stable by only 0.11 eV, which is within this method's error, so it may not be stable at all. Each charge's spin was chosen at a k-point that splits degenerate levels, and in PBEsol unless another came close there, so a higher one may be the true one. Only the nearest neighbours are listed, so longer bonds may be left out. In such a compound of W, HSE06's gap may be too wide as well as too narrow, and the levels' depths err with it. The edges' error also passes into the formation energies of charged states, and of those with a shallow or localised carrier."]}, "run_times": {"this_property": ["Our DFT code, HSE06 single point (10 atoms, 4×4×4 k-mesh): 11 s on 16 vCPUs (AMD EPYC).", "Our DFT code, r²SCAN single point with band energies (10 atoms, 5×5×5 k-mesh, bands at 4 k-points): 7 s on 4 vCPUs (Intel Xeon Platinum 8488C).", "Our DFT code, r²SCAN DFPT Γ-point phonons, permittivity and Born charges with their ground state (10 atoms, 4×4×4 k-mesh, further k-points of its own for the field's response): 27 s on 4 vCPUs (AMD EPYC).", "pydefect, finite-size charge corrections, 21 runs: 2 to 3 s each on 4 vCPUs (AMD EPYC), summing to 53 s.", "Our DFT code, r²SCAN single point, 6 runs (60 atoms, 1 k-point): from 21 s (charged cell) to 42 s (spin-polarised, charged cell) on 4 vCPUs (Intel Xeon), summing to 3.1 min.", "Its runs, timed or not, include those on the perfect crystal, and any on an element, but not those behind its hull of competing phases."]}}